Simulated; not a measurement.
{"formula": "BeS", "space_group": "P6_3mc", "property": "Pockels effect", "method": {"name": "r²SCAN perturbation theory for χ⁽²⁾, the Raman tensors, the Born charges and the vibrations at Γ, in a clamped cell at 0 K and at low optical frequency", "program": "The DFT code for χ⁽²⁾, the Raman tensors and the refractive indices for the vibrations, the Born charges and the clamped permittivity for the crystal's structure, with our own scripts for combining those by Veithen, Gonze and Ghosez's formula", "known_error": "In our tests on ten bulk crystals with gaps over 1.5 eV in r²SCAN, a main entry was typically 16% from the measured one and 0.6 to 1.3 times it, but three or four times off against films of AlN and GaN, and other entries were rougher."}, "notes": ["r is in Voigt's notation, with x along a and z along c. Symmetry gives the entries that aren't listed, and all change sign in the inverted crystal.", "Each largest value is over all polarisations of the light and directions of the field. The field's sense, which isn't given, is the one that makes r positive, and its parts' signs follow that.", "A field E changes the refractive index n by −n³rE/2.", "The remaining notes are on the crystal's structure and ground state.", "The gap in r²SCAN is typically 20 to 30% too narrow, by our tests."], "structure": {"cell": {"a": 3.442, "c": 39.393}, "sites": [["Be", "2a", 0, 0, 0], ["Be", "2a", 0, 0, 0.2141], ["Be", "2b", "1/3", "2/3", 0.0714], ["Be", "2b", "1/3", "2/3", 0.2855], ["Be", "2b", "1/3", "2/3", 0.4286], ["Be", "2b", "1/3", "2/3", 0.6428], ["Be", "2b", "1/3", "2/3", 0.857], ["S", "2a", 0, 0, 0.0535], ["S", "2a", 0, 0, 0.2677], ["S", "2b", "1/3", "2/3", 0.1249], ["S", "2b", "1/3", "2/3", 0.339], ["S", "2b", "1/3", "2/3", 0.4821], ["S", "2b", "1/3", "2/3", 0.6963], ["S", "2b", "1/3", "2/3", 0.9107]], "relaxed_in": "r²SCAN", "starting_structure": "a guess, made by putting other elements into another crystal's structure, and relaxing or resizing it with learned potentials"}, "values": {"largest_r_pm_per_V": 0.29, "largest_n3r_pm_per_V": 3.22, "largest_n3r_over_the_permittivity_along_the_field_pm_per_V": 0.45, "of_the_largest_r": {"light_polarised": "along c", "field": "along c", "electrons_part_pm_per_V": -0.56, "ions_part_pm_per_V": 0.85, "clamped_permittivity_along_the_field": 7.1, "vibrations_that_give_most": [{"frequency_cm-1": 563, "part_pm_per_V": 0.85, "kinetic_energy": "78% on Be and 22% on S"}]}, "r_pm_per_V": {"r33": 0.29, "r13": -0.15, "r51": -0.14}, "electrons_parts_pm_per_V": {"r33": -0.56, "r13": 0.25, "r51": 0.25}, "ions_parts_pm_per_V": {"r33": 0.85, "r13": -0.4, "r51": -0.39}, "refractive_indices_for_light_polarised": {"across c": 2.224, "along c": 2.229}}, "ground_state": {"method": "r²SCAN", "program": "dft", "energy_above_hull_meV_per_atom": 0, "magnetic_order": "none"}, "notes_on_the_results": {"notes": ["The electrons' response keeps r²SCAN's own gap, which is about 3.9 eV on its k-mesh, though a mesh can miss the band edges. The cell is clamped, as above its acoustic resonances, so the part that a piezoelectric strain adds is left out.", "The product n³r is largest for about the same light and field as r.", "The ratio of n³r to the clamped permittivity along the field is largest for about the same light and field as r.", "The structure was relaxed with older ones. The vibrations and the Born charges have the older ones too."]}, "run_times": {"this_property": ["r²SCAN DFPT Γ-point phonons, permittivity and Born charges with their ground state (28 atoms, 49 k-points, further k-points of its own for the field's response): 84 s on 16 vCPUs (AMD EPYC).", "r²SCAN DFPT Raman tensors and χ⁽²⁾ with their ground state (28 atoms, 25 k-points, further k-points of its own for the field's response): 2.0 min on 16 vCPUs (Intel Xeon).", "Together these used 55 vCPU-minutes."]}}